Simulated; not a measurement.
{"material": "Re(0001) on B-ended ZrB₂(0001) (aluminium diboride structure)", "family": "metal films on borides", "design": {"metal": "Re(0001)", "substrate": "ZrB2(0001):B"}, "interface": "Re(0001) on B-ended ZrB₂(0001) (aluminium diboride structure)", "metal_structure": "hcp", "model": "A clean film on a clean face, at 0 K. It is strained to a common cell with at least six of its atoms to a layer, and never to a smaller one or a multiple of that, even where the two lattices match, so it usually meets the face at many different sites. The work of adhesion is the work to part them, or twice the metal's surface energy if that is less. The contact angle follows from it by the Young–Dupré equation.", "method": "r²SCAN+rVV10 with PAW at 450 eV, in the DFT code. The learned potential PET-MAD searched for the face's reconstruction and the film's placing, and DFT relaxed the lowest that it found, with the ceramic's lower half held and the film's outer layers rigid. There is no dipole correction. Each material's crystal and surface energy, and an insulator's band edges, were calculated once beforehand, and aren't among this design's timed runs.", "check_against_measurements": {"summary": "The work of adhesion was compared with published wetting, mostly read at second hand (Samsonov 1973, Passerone 2006 and 2007, and others). Nearly all is of liquid drops, whose works were divided by 0.78, the median ratio of the liquids' measured tensions to the calculated surface energies. On 18 pairs, changes were 1.21 J/m² off, against 1.36 for predicting none. All 18 were calculated to wet fully, though 13 were measured at over 90°, perhaps on oxidised faces. Each value is then twice the metal's surface energy, whatever the substrate. With one disputed pair, Cu on TiB₂, the method is no better than predicting no change. The height is unchecked. Those pairs are all on TiB₂, ZrB₂ and HfB₂, so the other borides are unchecked, as are films of Sb, Bi and compounds.", "properties": {"work of adhesion": {"bar": "missed, with an error in a change of 1.21 J/m² where at most 0.45 was allowed, and 55% of signs right where 80% were needed", "least_change_taken_as_resolved": "1.3 J/m²"}}}, "work_of_adhesion_J_per_m2": 5.66, "work_to_part_J_per_m2": 5.66, "work_to_part_before_sides_relax_J_per_m2": 6.54, "work_to_part_by_PET_MAD_J_per_m2": 5.18, "given_back_as_sides_relax_J_per_m2": {"film": 0.35, "ceramic": 0.52}, "contact_angle_degrees": 40, "metal_surface_energy_J_per_m2": 3.21, "ceramic_surface_energy_mean_of_both_faces_J_per_m2": 4.35, "first_layer_above_highest_ceramic_atom_angstrom": 1.81, "first_layer_to_nearest_ceramic_atom": {"Re–B": {"least_angstrom": 2.14, "mean_angstrom": 2.24, "film_atoms": 9, "film_atoms_near_the_least": 9, "near_means_within_angstrom": 0.35}, "Re–Zr": {"least_angstrom": 3.26, "mean_angstrom": 3.88, "film_atoms": 9, "film_atoms_near_the_least": 1, "near_means_within_angstrom": 0.35}}, "in_the_top_angstrom_of_a_cell_of_the_bare_face": "2 B", "area_angstrom2": 60.7, "film_principal_strains": [0.0138, 0.0138], "angle_as_laid_between_film_shortest_in_plane_bond_and_face_shortest_repeat_degrees": 19.1, "k_mesh": [4, 4, 1], "structure_relaxed_by_PET_MAD": {"cell_angstrom": [[-7.91, 2.74, 0.0], [-6.328, -5.48, 0.0], [0.0, 0.0, 28.367]], "elements": ["B", "B", "B", "B", "B", "B", "B", "B", "B", "B", "B", "B", "B", "B", "Zr", "Zr", "Zr", "Zr", "Zr", "Zr", "Zr", "B", "B", "B", "B", "B", "B", "B", "B", "B", "B", "B", "B", "B", "B", "Zr", "Zr", "Zr", "Zr", "Zr", "Zr", "Zr", "B", "B", "B", "B", "B", "B", "B", "B", "B", "B", "B", "B", "B", "B", "Zr", "Zr", "Zr", "Zr", "Zr", "Zr", "Zr", "Re", "Re", "Re", "Re", "Re", "Re", "Re", "Re", "Re", "Re", "Re", "Re", "Re", "Re", "Re", "Re", "Re", "Re", "Re", "Re", "Re", "Re", "Re", "Re", "Re", "Re", "Re", "Re", "Re", "Re", "Re", "Re", "Re", "Re", "Re", "Re"], "positions_angstrom": [[-4.843, 0.908, 14.347], [-9.436, -1.91, 14.343], [-7.913, -4.666, 14.367], [-6.326, -1.827, 14.067], [-12.607, -1.735, 14.348], [-3.072, -1.786, 14.359], [-7.991, 0.97, 14.358], [-9.535, -3.74, 14.324], [-7.79, -0.9, 14.427], [-6.394, -3.558, 14.419], [-4.791, -1.024, 14.425], [-10.973, -0.91, 14.32], [-1.581, -0.914, 14.061], [-6.378, 1.908, 14.322], [-11.071, -2.74, 12.563], [-9.467, -0.016, 12.489], [-7.914, -2.763, 12.49], [-6.343, 0.018, 12.49], [-4.72, -2.732, 12.49], [-3.188, -0.009, 12.489], [-7.903, 2.769, 12.489], [-4.748, 0.922, 10.739], [-9.495, -1.832, 10.738], [-7.915, -4.569, 10.739], [-6.326, -1.826, 10.723], [-12.646, -1.826, 10.739], [-3.156, -1.829, 10.739], [-7.908, 0.922, 10.74], [-9.498, -3.653, 10.739], [-7.906, -0.921, 10.741], [-6.321, -3.647, 10.741], [-4.752, -0.912, 10.741], [-11.069, -0.92, 10.739], [-1.581, -0.913, 10.727], [-6.322, 1.833, 10.739], [-11.074, -2.74, 8.962], [-9.492, 0.0, 8.962], [-7.91, -2.74, 8.962], [-6.328, 0.0, 8.962], [-4.746, -2.74, 8.962], [-3.164, 0.0, 8.962], [0.0, 0.0, 8.962], [-4.746, 0.914, 7.189], [-9.492, -1.826, 7.189], [-7.91, -4.566, 7.189], [-6.328, -1.826, 7.189], [-12.655, -1.826, 7.189], [-3.164, -1.826, 7.189], [-7.91, 0.914, 7.189], [-9.493, -3.654, 7.189], [-7.911, -0.914, 7.189], [-6.329, -3.654, 7.189], [-4.747, -0.914, 7.189], [-11.074, -0.914, 7.189], [-1.583, -0.914, 7.189], [-6.329, 1.826, 7.189], [-11.074, -2.74, 5.5], [-9.492, -0.0, 5.5], [-7.91, -2.74, 5.5], [-6.328, -0.0, 5.5], [-4.746, -2.74, 5.5], [-3.164, 0.0, 5.5], [-0.0, 0.0, 5.5], [-17.978, -5.458, 16.283], [-15.82, -3.655, 16.208], [-20.042, -7.351, 16.329], [-15.334, -6.375, 16.335], [-13.18, -4.622, 16.284], [-17.4, -8.22, 15.838], [-20.565, -4.568, 16.206], [-18.418, -2.719, 16.334], [-22.636, -6.364, 16.294], [-18.449, -7.028, 18.388], [-16.4, -5.153, 18.393], [-14.235, -3.406, 18.392], [-15.849, -7.911, 18.394], [-13.731, -6.115, 18.424], [-11.587, -4.243, 18.389], [-21.063, -6.094, 18.422], [-18.998, -4.235, 18.424], [-16.83, -2.405, 18.395], [-17.929, -5.484, 20.642], [-15.82, -3.658, 20.642], [-20.039, -7.311, 20.642], [-15.293, -6.398, 20.642], [-13.184, -4.571, 20.642], [-17.402, -8.225, 20.642], [-20.566, -4.571, 20.642], [-18.457, -2.744, 20.642], [-22.675, -6.398, 20.642], [-18.457, -7.007, 22.867], [-16.347, -5.18, 22.867], [-14.238, -3.353, 22.867], [-15.82, -7.92, 22.867], [-13.711, -6.093, 22.867], [-11.602, -4.267, 22.867], [-21.093, -6.093, 22.867], [-18.984, -4.267, 22.867], [-16.875, -2.44, 22.867]]}, "structure_relaxed_by_DFT": {"cell_angstrom": [[-7.91, 2.74, 0.0], [-6.328, -5.48, 0.0], [0.0, 0.0, 28.367]], "elements": ["B", "B", "B", "B", "B", "B", "B", "B", "B", "B", "B", "B", "B", "B", "Zr", "Zr", "Zr", "Zr", "Zr", "Zr", "Zr", "B", "B", "B", "B", "B", "B", "B", "B", "B", "B", "B", "B", "B", "B", "Zr", "Zr", "Zr", "Zr", "Zr", "Zr", "Zr", "B", "B", "B", "B", "B", "B", "B", "B", "B", "B", "B", "B", "B", "B", "Zr", "Zr", "Zr", "Zr", "Zr", "Zr", "Zr", "Re", "Re", "Re", "Re", "Re", "Re", "Re", "Re", "Re", "Re", "Re", "Re", "Re", "Re", "Re", "Re", "Re", "Re", "Re", "Re", "Re", "Re", "Re", "Re", "Re", "Re", "Re", "Re", "Re", "Re", "Re", "Re", "Re", "Re", "Re", "Re"], "positions_angstrom": [[-4.85, 0.909, 14.311], [-9.438, -1.913, 14.309], [-7.936, -4.66, 14.312], [-6.328, -1.827, 14.045], [-12.607, -1.736, 14.311], [-3.07, -1.805, 14.31], [-7.976, 0.985, 14.308], [-9.54, -3.739, 14.279], [-7.801, -0.896, 14.389], [-6.396, -3.568, 14.386], [-4.785, -1.017, 14.387], [-10.974, -0.913, 14.277], [-1.582, -0.914, 14.026], [-6.378, 1.913, 14.277], [-11.073, -2.74, 12.544], [-9.467, -0.021, 12.488], [-7.914, -2.772, 12.497], [-6.353, 0.02, 12.498], [-4.716, -2.728, 12.497], [-3.195, -0.011, 12.489], [-7.903, 2.773, 12.489], [-4.752, 0.92, 10.731], [-9.495, -1.835, 10.73], [-7.916, -4.571, 10.736], [-6.328, -1.827, 10.724], [-12.647, -1.826, 10.73], [-3.157, -1.83, 10.735], [-7.91, 0.921, 10.735], [-9.499, -3.654, 10.733], [-7.906, -0.924, 10.738], [-6.32, -3.645, 10.738], [-4.757, -0.911, 10.738], [-11.069, -0.92, 10.734], [-1.582, -0.913, 10.722], [-6.325, 1.834, 10.733], [-11.074, -2.74, 8.962], [-9.492, 0.0, 8.962], [-7.91, -2.74, 8.962], [-6.328, 0.0, 8.962], [-4.746, -2.74, 8.962], [-3.164, 0.0, 8.962], [0.0, 0.0, 8.962], [-4.746, 0.914, 7.189], [-9.492, -1.826, 7.189], [-7.91, -4.566, 7.189], [-6.328, -1.826, 7.189], [-12.655, -1.826, 7.189], [-3.164, -1.826, 7.189], [-7.91, 0.914, 7.189], [-9.493, -3.654, 7.189], [-7.911, -0.914, 7.189], [-6.329, -3.654, 7.189], [-4.747, -0.914, 7.189], [-11.074, -0.914, 7.189], [-1.583, -0.914, 7.189], [-6.329, 1.826, 7.189], [-11.074, -2.74, 5.5], [-9.492, 0.0, 5.5], [-7.91, -2.74, 5.5], [-6.328, 0.0, 5.5], [-4.746, -2.74, 5.5], [-3.164, 0.0, 5.5], [-0.0, 0.0, 5.5], [-17.986, -5.463, 16.236], [-15.819, -3.654, 16.171], [-20.029, -7.36, 16.302], [-15.347, -6.379, 16.304], [-13.172, -4.629, 16.233], [-17.4, -8.22, 15.804], [-20.566, -4.568, 16.184], [-18.416, -2.704, 16.302], [-22.631, -6.359, 16.241], [-18.444, -7.027, 18.324], [-16.383, -5.15, 18.363], [-14.243, -3.394, 18.36], [-15.845, -7.916, 18.326], [-13.725, -6.111, 18.361], [-11.59, -4.244, 18.324], [-21.067, -6.094, 18.362], [-18.994, -4.241, 18.361], [-16.834, -2.42, 18.364], [-17.928, -5.481, 20.605], [-15.818, -3.654, 20.605], [-20.037, -7.308, 20.605], [-15.291, -6.394, 20.605], [-13.182, -4.568, 20.605], [-17.4, -8.221, 20.605], [-20.564, -4.568, 20.605], [-18.455, -2.741, 20.605], [-22.674, -6.394, 20.605], [-18.455, -7.003, 22.83], [-16.346, -5.177, 22.83], [-14.236, -3.35, 22.83], [-15.818, -7.917, 22.83], [-13.709, -6.09, 22.83], [-11.6, -4.263, 22.83], [-21.092, -6.09, 22.83], [-18.982, -4.263, 22.83], [-16.873, -2.437, 22.83]]}, "run_times": ["search of a film's placings with PET-MAD (99 atoms): 41 s on 16 vCPUs (AMD EPYC).", "r²SCAN+rVV10 relaxation of a slab, 5 runs (36 to 99 atoms): 61 to 531 s each on 16 vCPUs (AMD EPYC, Intel Xeon)."]}